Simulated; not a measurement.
{"material": "amorphous SiO₂/largely crystalline HfO₂ with an oxide layer of 50% Ca and 50% Ce, at 10.9×10¹⁴ cations/cm²", "family": "thinner and thicker dipole layers between amorphous silica and largely crystalline hafnia", "design": {"dopant": "Ca", "codopant": "Ce", "share": 50, "cations": 12}, "added_cations_1e14_per_cm2": {"Ca": 5.44, "Ce": 5.44}, "method": "Learned potentials made this structure. NEP89 quenched the two films, and PET-MAD relaxed them, and then, with every mass set to 25 u, melted the middle of the stack at 5000 K, held it at 3200 K for 4.5 ps, cooled it to 1400 K in 9 ps and then to 100 K, and relaxed it. r²SCAN at 500 eV (PAW, Γ point, dipole correction) then relaxed it for up to 12 steps, towards 0.12 eV/Å. Atoms tagged 0 stayed where the potentials put them, and those tagged 2 moved as one body. The undoped stacks' and crystalline oxides' values were calculated beforehand in the DFT code, with the same PAW files. A threshold shift is the vacuum step of a blank, which is the same stack with a layer of HfO₂, less this stack's. The blank's layer has as many cations as this one. What HSE06 adds to the blank is taken from a blank with eight. No cell was tested for whether bonds still join the silica to the hafnia.", "check_against_measurements": "At this dose the method failed its check. With La, Al and Y, mean shifts from the blank were 0.37 V off, where predicting no shift gives 0.29, though the three came out in the measured order. From the stack with no layer, which wasn't the check's zero, they were 0.20 V off. The measured values were interpolated or scaled from other doses, and the other elements and quantities are unchecked at this one. No measured shift was compared for Ca. No measured shift was compared for Ce.", "limits": "There is no silicon channel, gate metal or fixed charge, and the layer was put at the interface by hand. The potentials have no explicit long-range electrostatics. PET-MAD's energies favour large dipoles more than r²SCAN's do, so it probably exaggerates differences between layers. The slab's free faces can set its gap. The melt's height is fixed by an assumed volume for each oxide, which the added thickness mostly repeats.", "note": "This is one small glass. Its step scatters from glass to glass by 0.6 to 1.2 V, depending on the layer, so only the mean of many is a prediction. A state's shares are as the DFT code divides it among the atoms, and another division would give other shares.", "zero_of_the_shifts": "The blank only adds HfO₂ to HfO₂, which should shift nothing, yet its vacuum step lies 0.41 ± 0.05 V from that of the stack with no layer, for an unknown cause. So the zero of these shifts is unsure by about that much, and those from the blank were mostly more negative than the measured ones.", "threshold_shift_of_all_cells_V": {"mean": -0.842, "standard_error": 0.06, "cells": 122, "mean_from_the_stack_with_no_layer": -0.416}, "r2SCAN": {"vacuum_step_hafnia_less_silica_eV": -0.788, "slab_gap_eV": 1.327, "highest_filled_state_shares": {"O": 0.83, "Si": 0.0, "Hf": 0.02, "Ca": 0.01, "Ce": 0.14}, "lowest_empty_state_shares": {"O": 0.03, "Si": 0.0, "Hf": 0.0, "Ca": 0.0, "Ce": 0.97}, "threshold_shift_V": -2.003, "largest_force_left_eV_per_angstrom": 0.47, "dopants": {"Ca": {"effective_coordination_number": 4.72, "oxygen_bond_angstrom": 2.367, "share_of_its_oxygens_on_Si": 0.5, "share_of_its_oxygens_on_Hf": 0.5}, "Ce": {"effective_coordination_number": 4.85, "oxygen_bond_angstrom": 2.206, "share_of_its_oxygens_on_Si": 0.15, "share_of_its_oxygens_on_Hf": 0.67}}, "Si_O_Si_bridges": 39, "oxygens_on_one_Si": 18, "O_O_bonds": 0}, "structure_from_the_learned_potentials": {"cell_angstrom": [10.5, 10.5, 30.0], "elements": "O O O O O O Si O O O O Si O Si O O O O O O Si Si O O O Si O O Si Si O O Si O O O Si Si O O O Si O Si O Si O O O O O Si Si Si O O Si Si O Si O Si O Si O O O Si O O O Si O Hf Hf O O Hf O Hf Hf O O Hf O O Hf O O O O O Hf Hf Hf O O O O O O Hf O Hf O O O Hf O Hf O Hf Hf Hf O O Hf O O O O O O Hf O O O O O O O O Hf O O O Hf Hf O O Hf Hf O O O Ca Ca Ce O O Ce O O O Ca Ca O Ce O O O Ce Ce Ce O O O O Ca O O Ca O O", "tags": "011100101001001010101011100101000010110010110100011001110010010011011101122211221122222221111111222122221222111221111121211112221121122121222111111111111111111111111111111111", "positions_angstrom": [[5.513, 0.102, 5.39], [9.506, 0.945, 9.813], [7.713, 5.341, 11.614], [6.452, 7.18, 10.078], [1.048, 9.253, 6.153], [4.401, 6.578, 8.278], [4.331, 3.635, 9.513], [0.268, 1.223, 5.349], [8.63, 8.052, 17.555], [9.171, 1.807, 7.335], [7.974, 6.078, 5.221], [8.269, 4.531, 15.395], [6.774, 4.021, 6.199], [9.333, 6.546, 7.962], [4.775, 2.345, 10.442], [2.059, 8.61, 8.467], [9.576, 6.698, 9.578], [5.366, 3.629, 8.28], [4.35, 4.913, 10.513], [2.837, 3.448, 8.84], [5.186, 7.627, 9.201], [8.251, 4.642, 5.999], [2.947, 6.088, 12.552], [5.464, 6.532, 12.359], [9.246, 4.141, 16.625], [6.03, 10.327, 8.404], [4.247, 4.987, 6.236], [6.199, 0.069, 9.972], [10.263, 1.562, 8.487], [2.45, 8.782, 10.047], [8.074, 7.434, 7.408], [4.642, 2.486, 5.982], [9.298, 1.867, 5.715], [9.106, 3.44, 5.277], [7.654, 8.012, 12.269], [2.879, 0.58, 5.889], [5.83, 1.248, 11.024], [0.434, 6.433, 10.474], [4.71, 0.629, 7.863], [7.489, 8.835, 5.294], [9.582, 2.475, 12.153], [4.408, 0.924, 6.273], [1.342, 7.767, 10.774], [8.905, 1.269, 11.302], [7.22, 0.104, 7.35], [2.004, 2.9, 15.608], [5.75, 8.758, 8.167], [9.016, 5.047, 7.388], [2.831, 7.26, 6.333], [8.896, 10.379, 12.133], [2.654, 10.092, 10.892], [1.318, 0.357, 6.269], [1.547, 7.996, 7.06], [1.508, 3.76, 9.729], [0.212, 5.847, 11.978], [1.272, 5.354, 9.61], [7.268, 7.373, 5.974], [4.265, 6.544, 6.656], [0.639, 2.089, 15.904], [5.257, 3.793, 6.668], [1.049, 0.831, 7.806], [4.296, 5.335, 12.133], [5.643, 7.14, 6.014], [7.098, 10.354, 5.738], [5.144, 0.698, 12.362], [4.004, 8.122, 10.214], [0.276, 7.023, 7.342], [8.774, 8.956, 12.994], [4.648, 3.941, 12.891], [0.282, 2.996, 9.036], [8.124, 0.929, 5.077], [6.935, 6.689, 11.57], [0.324, 4.471, 19.167], [0.435, 1.854, 24.492], [0.436, 7.108, 24.491], [5.688, 3.007, 24.914], [9.141, 9.924, 21.255], [7.531, 0.759, 20.781], [9.189, 8.258, 24.915], [9.186, 9.693, 23.387], [0.444, 0.823, 20.594], [4.354, 7.628, 20.041], [2.18, 8.256, 24.917], [7.435, 7.11, 24.496], [7.435, 0.604, 22.906], [3.935, 0.604, 22.904], [2.186, 4.442, 23.394], [5.686, 8.258, 24.923], [9.186, 5.816, 24.864], [6.967, 2.454, 17.991], [5.5, 5.076, 17.586], [2.013, 7.119, 21.024], [0.205, 4.03, 12.851], [2.08, 3.519, 19.129], [5.648, 8.92, 19.368], [9.14, 1.842, 20.25], [7.439, 3.33, 23.099], [3.936, 5.855, 22.909], [0.439, 5.847, 22.911], [5.867, 8.111, 17.435], [0.437, 3.321, 23.102], [3.935, 7.106, 24.495], [5.683, 0.566, 24.861], [2.184, 9.691, 23.386], [5.783, 9.965, 21.201], [0.435, 8.571, 23.093], [2.188, 5.814, 24.865], [5.687, 4.447, 23.39], [4.096, 2.768, 19.019], [1.642, 7.402, 13.434], [9.204, 4.661, 21.336], [5.685, 9.695, 23.392], [9.189, 4.445, 23.393], [7.663, 5.865, 20.865], [5.663, 4.97, 21.014], [1.484, 6.532, 15.11], [9.172, 8.546, 19.524], [2.584, 8.044, 17.415], [2.184, 3.003, 24.922], [7.463, 10.049, 19.102], [3.936, 3.329, 23.105], [2.149, 10.043, 21.179], [4.061, 10.15, 18.996], [3.682, 5.925, 20.795], [9.203, 4.519, 14.042], [9.184, 0.564, 24.859], [3.936, 8.578, 23.106], [0.435, 0.597, 22.908], [3.297, 1.944, 15.195], [6.096, 2.175, 20.661], [7.434, 5.856, 22.911], [9.253, 7.16, 21.007], [7.032, 6.436, 17.635], [9.186, 3.006, 24.919], [5.684, 5.816, 24.864], [0.924, 9.6, 15.819], [7.436, 1.86, 24.489], [0.377, 5.848, 20.665], [7.435, 8.578, 23.105], [2.184, 0.561, 24.858], [3.934, 1.856, 24.49], [5.943, 3.655, 19.13], [2.13, 4.579, 21.24], [7.132, 7.442, 19.669], [3.045, 8.706, 13.888], [3.29, 9.763, 15.928], [3.339, 5.923, 16.854], [3.073, 1.959, 12.76], [8.902, 0.77, 16.576], [7.067, 3.504, 15.052], [7.342, 9.832, 16.539], [7.709, 6.008, 15.811], [2.394, 3.804, 16.892], [8.283, 9.47, 14.466], [7.096, 3.676, 12.818], [4.529, 8.968, 12.319], [10.286, 8.432, 13.229], [3.997, 1.129, 20.654], [0.251, 9.838, 19.243], [7.328, 1.877, 11.275], [1.648, 3.363, 11.311], [2.207, 8.577, 19.39], [10.359, 0.368, 14.832], [9.387, 2.626, 18.029], [7.656, 4.956, 19.046], [1.696, 3.669, 14.142], [0.775, 1.887, 18.694], [2.09, 2.095, 20.731], [5.445, 2.457, 16.166], [0.28, 7.253, 19.04], [1.475, 1.0, 13.274], [0.274, 7.518, 16.695], [5.584, 0.176, 16.013], [3.081, 5.348, 19.002]]}, "structure_after_r2SCAN": {"cell_angstrom": [10.5, 10.5, 30.0], "elements": "O O O O O O Si O O O O Si O Si O O O O O O Si Si O O O Si O O Si Si O O Si O O O Si Si O O O Si O Si O Si O O O O O Si Si Si O O Si Si O Si O Si O Si O O O Si O O O Si O Hf Hf O O Hf O Hf Hf O O Hf O O Hf O O O O O Hf Hf Hf O O O O O O Hf O Hf O O O Hf O Hf O Hf Hf Hf O O Hf O O O O O O Hf O O O O O O O O Hf O O O Hf Hf O O Hf Hf O O O Ca Ca Ce O O Ce O O O Ca Ca O Ce O O O Ce Ce Ce O O O O Ca O O Ca O O", "tags": "011100101001001010101011100101000010110010110100011001110010010011011101122211221122222221111111222122221222111221111121211112221121122121222111111111111111111111111111111111", "positions_angstrom": [[5.513, 0.102, 5.39], [9.482, 0.923, 9.78], [7.806, 5.205, 11.275], [6.382, 7.092, 10.003], [1.048, 9.253, 6.153], [4.401, 6.578, 8.278], [4.329, 3.546, 9.514], [0.268, 1.223, 5.349], [8.22, 7.689, 17.119], [9.171, 1.807, 7.335], [7.974, 6.078, 5.221], [8.171, 4.378, 15.14], [6.774, 4.021, 6.199], [9.333, 6.546, 7.962], [4.712, 2.204, 10.396], [2.059, 8.61, 8.467], [9.598, 6.746, 9.566], [5.366, 3.629, 8.28], [4.398, 4.77, 10.56], [2.837, 3.448, 8.84], [5.143, 7.66, 9.194], [8.251, 4.642, 5.999], [3.063, 6.01, 12.528], [5.606, 6.31, 12.334], [9.085, 4.321, 16.478], [6.03, 10.327, 8.404], [4.247, 4.987, 6.236], [6.204, -0.009, 9.967], [10.263, 1.562, 8.487], [2.448, 8.812, 10.027], [8.074, 7.434, 7.408], [4.642, 2.486, 5.982], [9.298, 1.867, 5.715], [9.106, 3.44, 5.277], [7.641, 7.858, 12.077], [2.879, 0.58, 5.889], [5.739, 1.114, 11.032], [0.467, 6.428, 10.406], [4.71, 0.629, 7.863], [7.489, 8.835, 5.294], [9.485, 2.431, 12.055], [4.408, 0.924, 6.273], [1.404, 7.746, 10.768], [8.834, 1.188, 11.259], [7.22, 0.104, 7.35], [1.712, 2.52, 15.308], [5.75, 8.758, 8.167], [9.016, 5.047, 7.388], [2.831, 7.26, 6.333], [8.804, 10.266, 12.02], [2.428, 10.24, 10.712], [1.318, 0.357, 6.269], [1.547, 7.996, 7.06], [1.486, 3.75, 9.667], [0.273, 5.812, 11.887], [1.289, 5.355, 9.535], [7.268, 7.373, 5.974], [4.265, 6.544, 6.656], [0.197, 1.971, 15.523], [5.257, 3.793, 6.668], [1.049, 0.831, 7.806], [4.37, 5.151, 12.183], [5.643, 7.14, 6.014], [7.098, 10.354, 5.738], [4.983, 0.454, 12.276], [4.021, 8.262, 10.252], [0.276, 7.023, 7.342], [8.714, 8.815, 12.816], [4.779, 3.832, 13.003], [0.25, 3.027, 8.955], [8.124, 0.929, 5.077], [6.978, 6.515, 11.397], [-0.062, 4.11, 18.761], [-0.035, 1.438, 24.04], [-0.034, 6.693, 24.038], [5.218, 2.592, 24.462], [8.677, 9.533, 20.808], [7.072, 0.38, 20.348], [8.719, 7.843, 24.463], [8.716, 9.278, 22.934], [-0.028, 0.434, 20.148], [3.92, 7.248, 19.66], [1.71, 7.841, 24.464], [6.965, 6.695, 24.043], [6.965, 0.189, 22.454], [3.465, 0.189, 22.452], [1.716, 4.027, 22.941], [5.216, 7.842, 24.471], [8.716, 5.401, 24.412], [6.491, 2.108, 17.51], [5.128, 4.66, 17.002], [1.566, 6.695, 20.569], [0.156, 3.954, 12.718], [1.677, 3.113, 18.783], [5.192, 8.5, 18.929], [8.67, 1.468, 19.813], [6.969, 2.915, 22.647], [3.466, 5.44, 22.456], [-0.031, 5.432, 22.459], [5.442, 7.762, 16.963], [-0.033, 2.906, 22.649], [3.465, 6.691, 24.043], [5.213, 0.151, 24.408], [1.714, 9.276, 22.933], [5.318, 9.573, 20.732], [-0.035, 8.156, 22.64], [1.718, 5.399, 24.413], [5.217, 4.032, 22.937], [3.624, 2.245, 18.607], [1.591, 7.275, 13.221], [8.729, 4.25, 20.87], [5.215, 9.28, 22.939], [8.719, 4.029, 22.94], [7.189, 5.446, 20.411], [5.21, 4.545, 20.578], [1.298, 6.223, 14.759], [8.728, 8.154, 19.111], [2.267, 7.506, 17.098], [1.714, 2.588, 24.47], [7.012, 9.659, 18.676], [3.466, 2.914, 22.652], [1.696, 9.646, 20.718], [3.638, 9.726, 18.443], [3.26, 5.536, 20.384], [9.138, 4.533, 13.833], [8.714, 0.148, 24.407], [3.466, 8.163, 22.654], [-0.035, 0.182, 22.455], [2.872, 1.408, 14.927], [5.643, 1.78, 20.172], [6.964, 5.441, 22.459], [8.769, 6.762, 20.585], [6.602, 6.064, 17.172], [8.716, 2.59, 24.466], [5.214, 5.4, 24.411], [0.728, 9.202, 15.747], [6.966, 1.445, 24.036], [-0.088, 5.474, 20.255], [6.965, 8.163, 22.652], [1.714, 0.146, 24.405], [3.464, 1.441, 24.037], [5.406, 3.268, 18.633], [1.687, 4.179, 20.787], [6.682, 7.035, 19.198], [2.95, 8.666, 13.67], [3.131, 9.451, 15.889], [3.014, 5.483, 16.433], [2.654, 1.286, 12.414], [8.598, 0.524, 16.374], [7.244, 3.092, 14.799], [7.016, 9.554, 16.271], [7.265, 5.739, 15.318], [2.082, 3.394, 16.596], [8.109, 9.23, 14.269], [7.142, 3.636, 12.608], [4.868, 8.614, 12.626], [10.212, 8.298, 13.078], [3.548, 0.696, 20.209], [-0.217, 9.463, 18.809], [7.232, 1.747, 11.3], [1.574, 3.254, 11.21], [1.743, 8.183, 18.956], [10.144, 0.011, 14.823], [8.945, 2.462, 17.673], [7.164, 4.546, 18.596], [1.623, 3.358, 13.883], [0.305, 1.547, 18.289], [1.639, 1.679, 20.346], [5.273, 2.228, 15.453], [-0.184, 6.866, 18.63], [0.983, 0.626, 12.99], [-0.139, 6.96, 16.319], [5.337, -0.137, 15.465], [2.896, 4.816, 18.606]]}, "run_times": ["melt and quench of 2 cells with the learned potential PET-MAD, 64 runs (174 atoms): 2,897 to 6,172 s each on 4 vCPUs (AMD EPYC, Intel Xeon).", "r²SCAN relaxation, 128 runs (174 atoms): 492 to 6,508 s each on 16 vCPUs (AMD EPYC, Intel Xeon).", "HSE06 single point, 3 runs (174 atoms): 1,021 to 1,399 s each on 16 vCPUs (Intel Xeon)."]}